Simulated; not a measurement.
{"material": "amorphous Si₅₆B₂₅Al₁₀Li₉ oxide", "nominal_atomic_percent": {"Al": 3.72, "B": 9.29, "Li": 3.35, "O": 62.83, "Si": 20.82}, "how_its_cells_were_made": "The learned potential PET-MAD-S 1.6 cooled 6 melts of about 98 atoms (starting temperature 4100 to 4500 K) at 110 to 120 K/ps, with its pressure corrected to DFT's, to 45% of their starting temperature, and then to 300 K in a few ps. VASP, in r²SCAN+rVV10 without spin, then relaxed each glass's atoms and volume at 0 K. Springs kept the hot anions from pairing. So fast a quench leaves more disorder than a real glass has, and the composition may really crystallise or unmix.", "cell": "Number 4 of 6. One cell's values scatter about the glass's.", "atoms_in_the_cell": {"Al": 4, "B": 9, "Li": 3, "O": 61, "Si": 20}, "structure": {"method": "A learned potential's quench, last relaxed in r²SCAN+rVV10 by our DFT code.", "cubic_cell_side_angstrom": 11.209, "positions_angstrom": {"Al": [[0.43, 0.78, 3.96], [7.49, 1.02, 9.52], [1.34, 8.36, 1.75], [2.41, 8.13, 4.86]], "B": [[6.96, 5.85, 9.25], [8.31, 4.61, 4.59], [4.12, 10.33, 4.08], [2.78, 1.35, 2.31], [3.05, 1.33, 10.94], [6.73, 6.96, 1.96], [5.58, 10.36, 10.39], [8.73, 0.45, 5.49], [6.18, 3.56, 9.03]], "Li": [[1.91, 2.95, 6.11], [3.58, 3.55, 7.89], [7.58, 0.42, 0.93]], "O": [[1.67, 7.22, 0.52], [6.95, 2.51, 8.84], [10.59, 0.98, 8.98], [6.04, 10.38, 6.34], [8.03, 8.93, 10.21], [3.72, 9.08, 4.36], [4.77, 9.88, 0.18], [10.7, 10.08, 7.41], [7.37, 3.75, 5.04], [5.88, 1.79, 5.85], [4.35, 0.67, 7.65], [0.37, 2.44, 4.62], [3.02, 6.3, 4.71], [9.25, 7.29, 0.6], [0.81, 10.93, 5.25], [8.75, 10.01, 1.27], [3.42, 5.24, 11.0], [2.27, 2.24, 7.8], [8.07, 1.19, 4.54], [4.63, 4.47, 3.73], [0.02, 3.43, 2.25], [2.94, 2.67, 11.05], [9.52, 4.62, 0.76], [0.77, 5.0, 4.24], [6.43, 7.09, 9.12], [3.3, 0.7, 1.02], [2.64, 9.42, 1.67], [5.05, 3.64, 1.16], [6.12, 2.35, 3.21], [5.73, 9.6, 9.25], [2.97, 0.58, 9.85], [7.98, 5.59, 10.13], [9.52, 4.16, 4.15], [7.65, 8.7, 7.55], [3.46, 2.39, 2.8], [9.55, 1.04, 6.41], [7.29, 5.81, 1.47], [1.45, 7.52, 3.39], [10.3, 0.3, 2.92], [2.42, 5.34, 2.19], [8.52, 10.3, 5.54], [3.56, 4.18, 6.18], [1.45, 8.59, 6.19], [6.01, 6.91, 3.12], [4.05, 0.14, 5.0], [6.28, 0.29, 10.6], [10.95, 2.58, 10.98], [4.62, 10.66, 2.81], [1.75, 0.75, 2.81], [6.92, 8.17, 1.33], [6.97, 8.26, 5.09], [8.01, 5.95, 4.57], [8.29, 11.18, 8.39], [4.93, 3.47, 9.68], [11.06, 9.15, 1.89], [8.66, 1.31, 10.81], [0.86, 4.8, 0.13], [1.99, 10.74, 7.65], [6.44, 4.82, 8.53], [10.85, 0.03, 0.29], [5.47, 6.11, 5.56]], "Si": [[10.93, 3.85, 0.73], [5.06, 0.44, 6.23], [8.54, 5.83, 0.41], [10.25, 1.2, 10.55], [3.88, 10.31, 1.41], [8.29, 8.62, 0.56], [9.79, 0.16, 7.81], [4.13, 3.79, 11.04], [6.98, 8.61, 9.01], [2.8, 0.81, 8.19], [2.09, 5.71, 0.61], [4.84, 3.24, 2.72], [0.93, 10.08, 6.6], [11.03, 3.72, 3.83], [6.61, 6.78, 4.62], [7.31, 9.42, 6.15], [1.86, 5.94, 3.56], [6.87, 2.26, 4.67], [10.31, 10.52, 1.66], [4.23, 5.15, 5.16]]}}, "density": {"method": "The volume that VASP's r²SCAN+rVV10 gave after the learned potential's quench.", "known_error": "It was 4% from the measured density (root mean square) in 45 oxide glasses and dense films.", "g_per_cm3": 2.08}, "thermal_conductivity": {"method": "Calculated by the harmonic theory of Allen and Feldman, in r²SCAN+rVV10 without spin, by our plane-wave PAW DFT code. That relaxed the cell's atoms again at its volume, to 0.003 eV/Å, and found its force constants by perturbation theory, at 500 eV and Γ. They were interpolated to 4×4×4 wavevectors, with the long-ranged forces of the Born charges. A mode's diffusivity sums its couplings to the others by the heat flux, and we gave that sum's delta function a Gaussian's standard deviation of 1.6 meV, which is four spacings of the lower half of the modes. The modes have Bose–Einstein statistics, and the structure is frozen at every temperature. Anharmonicity, the long free paths of sound waves, any electrons' heat and a film's interfaces are left out.", "known_error": "It usually reads low, and it failed its check on films. For about 55 bulk oxide glasses at room temperature, it gave a median 0.8 of the measured value, and 0.65 to 1.1 for eight in ten. About a quarter of those were measured as diffusivities, which we multiplied by our own heat capacities. For 19 oxide and nitride films the median was 0.8 too, but that range was 0.5 to 1.6, and it predicted the changes between one laboratory's films no better than assuming none. In–Zn and In–Ga–Zn oxides read 0.45 to 0.75, and no oxide of Hf or Zr could be checked. Other temperatures are nearly unchecked, and the cold values can be much lower still, as Si₃N₄'s was at 100 K.", "at_300_k_w_per_m_k": 0.758, "along_x_y_and_z_at_300_k_w_per_m_k": [0.624, 0.942, 0.709], "by_temperature_w_per_m_k": {"100 K": 0.391, "150 K": 0.532, "200 K": 0.631, "250 K": 0.703, "300 K": 0.758, "400 K": 0.833, "500 K": 0.881, "600 K": 0.913}}, "dielectric_response": {"method": "Perturbation theory in r²SCAN+rVV10 by our DFT code, on a shifted 2×2×2 mesh, with the ions' part from the harmonic modes at Γ. One soft mode can dominate that part in a cell.", "known_error": "These weren't themselves checked against measurements. In 356 oxide cells both constants were a median 2% above those of a method in VASP, whose static constant erred by about 25% against measured oxides. That one was 1.6 to 1.8 times too high for five of nine films with much La or Zr, and only 0.4 to 0.6 of the four highest measured constants, those of Nb₂O₅, SrTa₂O₆, LaLuO₃ and a bismuth borate.", "electronic_dielectric_constant": 2.13, "static_dielectric_constant": 3.9, "mean_born_charges_e": {"Al": 2.64, "B": 2.19, "Li": 1.05, "O": -1.58, "Si": 3.15}}, "run_times": ["r²SCAN+rVV10 relaxation, perturbation theory with a field and Allen–Feldman sums in our DFT code (97 atoms): 432 s on 16 vCPUs (AMD EPYC)."]}